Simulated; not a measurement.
{"formula": "Mg14ZnVO16", "space_group": "Pmmm", "property": "refractive index and optical absorption", "method": {"name": "r²SCAN+U by independent particles, moved to HSE06's gap, without excitons, local fields, phonons or spin–orbit coupling", "program": "dft", "known_error": "We have no test on magnets, and in our tests on 54 other crystals with direct gaps over 1.2 eV, it missed the refractive index measured below the gap by 3% on average."}, "notes": ["In a magnet one shift for all transitions is crude, and those within an ion's own shell, which colour many such crystals, are missing.", "The onsets share the error of HSE06's gap. In our tests on seven magnetic oxides of Ti or V, HSE06's gap was 0.9 to 2.2 eV wider than the measured one.", "The remaining notes are on the crystal's structure and ground state.", "In our tests on oxides, the gap in r²SCAN with a U missed measured ones by 0.5 eV on average, and was about as often too wide as too narrow.", "r²SCAN+U can choose the wrong magnetic order, or give one to a crystal that really has none."], "caution": "Some of these results are doubtful; see the notes after them.", "structure": {"cell": {"a": 4.219, "b": 8.438, "c": 8.438}, "sites": [["Mg", "1a", 0, 0, 0], ["Mg", "1c", 0, 0, 0.5], ["Mg", "2o", 0.5, 0.25, 0], ["Mg", "2p", 0.5, 0.2492, 0.5], ["Mg", "2s", 0.5, 0, 0.2499], ["Mg", "2t", 0.5, 0.5, 0.2489], ["Mg", "4u", 0, 0.2496, 0.2494], ["Zn", "1e", 0, 0.5, 0], ["V", "1g", 0, 0.5, 0.5], ["O", "1b", 0.5, 0, 0], ["O", "1d", 0.5, 0, 0.5], ["O", "1f", 0.5, 0.5, 0], ["O", "1h", 0.5, 0.5, 0.5], ["O", "2m", 0, 0.2461, 0], ["O", "2n", 0, 0.2451, 0.5], ["O", "2q", 0, 0, 0.2498], ["O", "2r", 0, 0.5, 0.2473], ["O", "4v", 0.5, 0.2507, 0.25]], "relaxed_in": "r²SCAN+U (U = 1 eV on V)", "starting_structure": "a calculated one from the Materials Project"}, "values": {"refractive_index_at_long_wavelengths": 1.75, "electronic_permittivity": 3.06, "refractive_index_at_589_nm": 1.77, "refractive_index_at_589_nm_by_polarisation": {"along a": 1.78, "along b": 1.76, "along c": 1.77}, "birefringence_at_long_wavelengths": 0.013, "birefringence_at_589_nm": 0.016, "abbe_number": 53, "onset_of_direct_absorption_at_1_per_μm_eV": 5.12, "onset_above_band_gap_eV": 2.23, "onset_of_direct_absorption_at_10_per_μm_eV": 5.22, "direct_absorption_at_589_nm_per_μm": 0, "efficiency_of_an_ideal_solar_cell_0.5_μm_thick_by_direct_absorption_percent": 0.2}, "ground_state": {"method": "r²SCAN+U", "program": "dft", "energy_above_hull_meV_per_atom": 26, "magnetic_order": "antiferromagnetic"}, "notes_on_the_results": {"notes": ["Every transition is moved up by 0.75 eV, which makes the least direct gap 2.93 eV, as in HSE06. The band gap in HSE06 is 2.89 eV, and without phonons nothing is absorbed between the two. The calculated cell, of 64 atoms, is nearly 32 copies of a smaller one, whose bands it folds together, so the least direct gap here may be an indirect gap of that smaller cell.", "The transition across r²SCAN+U's least direct gap is forbidden or nearly so: its Kane energy 2|p|²/m is under 0.01 eV. No transition at that point up to 3.0 eV higher has a mean Kane energy of 1 eV.", "Direct absorption that is under 1 per μm, but can still matter in a thick piece, begins at the least direct gap of 2.93 eV.", "Some polarisation reaches 1 per μm at 4.93 eV, but from 5.49 to 6.04 eV none does, and only at 6.06 eV do they all. By axis, it is first reached at 4.93 eV along a, 6.06 eV along b and 6.05 eV along c. In between, the strongest absorption falls back to 0.19 per μm, at 5.60 eV.", "Up to 10 eV, the mean ε₂, smoothed by 0.1 eV, has a peak of 0.49 at 5.3 eV.", "Sunlight (AM1.5G) offers 2.5 mA/cm² above the band gap of 2.89 eV, of which a film 500 nm thick on a mirror, with no reflection at its front, absorbs 0.1. With only the radiative loss of a perfect absorber with that gap, a film's efficiency would be 0.2%.", "A weaker band lies below the main absorption, and the onset at 1 per μm may be either's."]}, "run_times": {"this_property": ["HSE06 single point with band energies (64 atoms, 6 k-points, bands at 4 k-points, spin-polarised): 61 s on 32 vCPUs (AMD EPYC).", "r²SCAN+U single point with independent-particle optics (64 atoms, 90 k-points, 420 bands, k·p interpolation between the k-points, spin-polarised): 5.0 min on 16 vCPUs (AMD EPYC).", "r²SCAN+U single point with independent-particle optics (64 atoms, 90 k-points, 1 k-point for the optics, 92 empty bands, spin-polarised): 1.7 min on 16 vCPUs (AMD EPYC).", "Together these used 2.3 vCPU-hours."]}}